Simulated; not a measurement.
{"formula": "AgCuZnSnSe4", "space_group": "I-4", "property": "electronic permittivity and Born charges", "method": {"name": "HSE06 perturbation theory, with the ions held, on the structure from r²SCAN+rVV10", "program": "dft", "known_error": "In our tests of HSE06 on 19 crystals without moments, the electronic permittivity was typically 2% from the measured one, and at worst 35% too low."}, "notes": ["The structure's stability wasn't tested in HSE06.", "The remaining notes are on the crystal's structure and ground state.", "The ground state's two gaps alone don't show whether spin–orbit coupling has inverted the bands.", "r²SCAN+rVV10 puts Cu's and Ag's filled d levels too high, so such a compound's gap is typically 0.6 to 1.1 eV too narrow, and can close."], "caution": "Some of these results are doubtful; see the notes after them.", "structure": {"cell": {"a": 5.806, "c": 11.521}, "sites": [["Ag", "2a", 0, 0, 0], ["Cu", "2c", 0, 0.5, 0.25], ["Zn", "2b", 0, 0, 0.5], ["Sn", "2d", 0, 0.5, 0.75], ["Se", "8g", 0.2257, 0.2497, 0.3726]], "relaxed_in": "r²SCAN+rVV10", "starting_structure": "a calculated one from the Open Quantum Materials Database"}, "values": {"electronic_permittivity": null, "refractive_index": null, "principal_refractive_indices": null, "birefringence": null, "reflectance_below_the_gap": null, "electronic_polarisability_Å3_per_formula_unit": null, "electronic_permittivity_tensor": null, "born_charges_e": null}, "ground_state": {"method": "r²SCAN+rVV10", "program": "dft", "energy_above_hull_meV_per_atom": 21, "magnetic_order": "none"}, "notes_on_the_results": {"notes": ["The numbers that follow are only as calculated, and are too unsure to count as results. The response to a field didn't converge with the k-points of our usual mesh, and no finer one was run. The DFT code puts the error of ε∞ at 0.92.", "Electronic permittivity ε∞, with the ions held: 8.45 in the plane of a and b and 8.14 along c, with a mean of 8.34. Well below the gap and above the vibrations, the mean gives a refractive index of 2.889, and the birefringence is 0.053, with the lower index for a field along c.", "Born charges in e, as means over directions: Ag +1.11, Cu +0.96, Zn +2.14 (principal values +1.94, +1.94 and +2.52), Sn +3.01, Se −1.80 (principal values −2.48, −1.62 and −1.31).", "Where the gap without exact exchange is narrow or closed, as it is here, HSE06's electronic permittivity can be far off.", "Spin–orbit coupling may invert the bands, and these values, which leave it out, could then be far off."]}, "run_times": {"this_property": ["HSE06 single point (8 atoms, 4×4×4 k-mesh): 40 s on 16 vCPUs (AMD EPYC).", "HSE06 DFPT permittivity and Born charges with their ground state (8 atoms, 4×4×4 k-mesh, 8×8×8 k-mesh for the field's response in a reduced basis, 3×3×3 k-mesh for the exact exchange in that response): 16 min on 32 vCPUs (Intel Xeon).", "Together these used 8.6 vCPU-hours."]}}